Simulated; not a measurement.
{"formula": "Ba3TiP3", "space_group": "Cmce", "property": "magnetic ground state among collinear orders", "method": {"name": "r²SCAN+rVV10", "program": "dft", "known_error": "On metals with no moment on V to Ni or in an f shell in our tests, it told rightly whether a magnet has a net moment or is an antiferromagnet in 4 of 7, gave moments to 7 of 18 that have no magnetic order, and made weak magnets' moments several times too large. Its competing phases and elements may have used any of our builds. Put on one zero, their energies agreed within 0.13 meV per atom in nine of ten, but about one magnetic run in fifty ended in another state."}, "notes": ["The moments are spins alone, and a site's is that within a sphere whose radius is about 0.4 of its atom's shortest bond.", "A label such as Ba2 counts that element's sites, in the structure's order.", "The polarisation is averaged over about 0.1 eV."], "caution": "Some of these results are doubtful; see the notes after them.", "structure": {"cell": {"a": 19.279, "b": 6.841, "c": 12.993}, "sites": [["Ba", "8f", 0, 0.1517, 0.1619], ["Ba", "16g", 0.1773, 0.1786, 0.8671], ["Ti", "8d", 0.4173, 0, 0], ["P", "8f", 0, 0.2078, 0.4102], ["P", "16g", 0.1544, 0.183, 0.6179]], "relaxed_in": "r²SCAN+rVV10", "starting_structure": "a calculated one from the Alexandria database"}, "values": {"magnetic_order": "ferromagnetic", "kind_of_order_is_decided_in_this_method": false, "net_moment_μB_per_formula_unit": 0.77, "magnetisation_T": 0.042, "site_moments_μB": {"Ba2": 0.03, "Ti": 0.43}, "spin_polarisation_at_fermi_level_percent": 10, "list_of_orders": [{"order": "parallel spins", "energy_meV_per_magnetic_atom": 0}, {"order": "spins opposed in all of the Ti–Ti pairs at 6.84 Å, half at 7.30 Å and half at 7.34 Å", "energy_meV_per_magnetic_atom": 4.6}, {"order": "spins opposed in none of the Ti–Ti pairs at 6.84 Å, all at 7.30 Å and half at 7.34 Å", "energy_meV_per_magnetic_atom": 4.7}, {"order": "spins opposed in none of the Ti–Ti pairs at 6.84 Å, all at 7.30 Å and none at 7.34 Å (0.3 μB on Ti)", "energy_meV_per_magnetic_atom": 4.8}]}, "ground_state": {"method": "r²SCAN+rVV10", "program": "dft", "energy_above_hull_meV_per_atom": 34}, "notes_on_the_results": {"notes": ["By their coarse meshes of k-points, the list's energies can be several meV off.", "The magnetic order is undecided, since the lowest states are too close to rank with confidence. One of them has no moments, and the values are for another. DFT often gives a metal weak moments that the real one lacks, so this one's may not be real.", "This is the lowest state found from 16 collinear starts. The list's distances and energies, per Ti, are from rougher runs with fewer k-points, on the structure relaxed from parallel spins. With the two compared states relaxed and with the full k-points, the best other state, which has no moments, lies 2.1 meV per Ti higher. The list leaves out further states, from +5.0 up.", "The ground state's Fermi level lies about 0.3 eV above a gap of about 0.4 eV, with 2 electrons between them for every 28 atoms. It isn't a half-metal: the minority spin has a gap of 1.25 eV, but the Fermi level lies 0.10 eV above it."]}}